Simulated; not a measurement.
{"formula": "Sr2AgGe3", "space_group": "Fmmm", "property": "orbital make-up of the electronic states", "method": {"name": "r²SCAN, with Löwdin's projections of the states", "program": "our DFT code", "known_error": "In our tests on 61 crystals, our DFT code and VASP agreed within 0.05 eV on a centre and 1 point on a share nine times in ten, but another choice of orbitals often changes a share by 10 to 60% of itself, and typically moves a centre by 0.1 eV, or by 0.3 for an early metal's d and 0.7 for a metal's p."}, "notes": ["Our DFT code projects the states on free atoms' orbitals, made orthogonal by Löwdin's method, and our own script averages over energy, so counts and shares are approximate.", "A shell's centre is the mean energy of the middle 80% of its filled states, over all its element's atoms, and its marks are the means around their 10% and 90% points. Its count includes its share of the bonds, so a formally empty shell has one too.", "Energies are from the Fermi level, and states are counted down to −12 eV, or −17 for Ge 4s and Ge 4p. A shell may have gaps between its marks, so its centre is a mean and needn't be a level. Weight in a distant band can pull a mark far out, and the centre too.", "Densities of states are of both spins, and are converged to about 5%, except beside narrow peaks and in dips. Those at the Fermi level are averaged over about 0.1 eV, so beside a steep edge they take in its tail.", "The rest of the states lies in shells that aren't named, such as most elements' outer s, or in no orbital, as between the atoms. Most metals' empty p shells aren't projected on, so their neighbours' counts and shares take in part of that weight.", "The empty d shell of Sr is projected on for the shares, and not for the counts.", "The d shell of Sr is wide enough to take in part of the neighbours' states, so its weight at the Fermi level can be too high."], "values": {"filled_shells": {"Ag 4d": {"electrons_per_atom": 9.8, "centre_eV": -5.53, "lower_mark_eV": -6.2, "upper_mark_eV": -4.7}, "Ge 4s": {"electrons_per_atom": 1.5, "centre_eV": -8.9, "lower_mark_eV": -11.1, "upper_mark_eV": -4.1}, "Ge 4p": {"electrons_per_atom": 3.4, "centre_eV": -2.78, "lower_mark_eV": -7.1, "upper_mark_eV": -0.8}}, "states_at_the_fermi_level_per_eV_per_atom": 0.14, "mean_states_per_eV_per_atom_in_ranges_from_the_fermi_level": {"−1.5 to 0 eV": 0.32, "−0.3 to 0 eV": 0.15, "0 to 0.3 eV": 0.17, "0 to 1.5 eV": 0.36}, "shares_at_the_fermi_level_percent": {"Ge 4p": 47, "Sr 4d": 40, "Ag 4d": 2, "Ge 4s": 1, "the rest": 10}, "states_at_the_fermi_level_per_eV_per_atom_of_its_element": {"Sr 4d": 0.17, "Ag 4d": 0.013, "Ge 4s": 0.004, "Ge 4p": 0.13}}, "structure": {"cell": {"a": 8.702, "b": 9.263, "c": 15.034}, "sites": [["Sr", "8f", 0.25, 0.25, 0.25], ["Sr", "8h", 0, 0.246, 0], ["Ag", "8i", 0, 0, 0.3337], ["Ge", "8i", 0, 0, 0.164], ["Ge", "16n", 0.2471, 0, 0.0819]], "relaxed_in": "r²SCAN", "starting_structure": "a calculated one, made by putting other elements into a structure from the Materials Project or the Crystallography Open Database and relaxing it with the learned potential PET-OMat"}, "ground_state": {"method": "r²SCAN", "program": "our DFT code", "energy_above_hull_meV_per_atom": 0, "magnetic_order": "none"}, "notes_on_the_results": {"notes": ["Within 1.5 eV of the Fermi level the density of states, per eV and atom and averaged over about 0.1 eV, is highest (0.63) at −0.90 eV. It stays above half of that from −1.13 to −0.48 eV. Within 1.5 eV of the Fermi level it is lowest (0.13) at −0.05 eV."]}, "run_times": {"this_property": ["Our DFT code, r²SCAN single point with density of states, 2 runs (12 atoms, 6×6×6 k-mesh, 11×11×11 k-mesh for the density of states): 44 to 47 s each on 16 vCPUs (AMD EPYC).", "Of these, the runs added for the analysis of the shells (methods run: r²SCAN) used 13 vCPU-minutes.", "Of these, the runs added for the analysis of the Fermi level (methods run: r²SCAN) used 12 vCPU-minutes.", "A calculation may also rest on runs that weren't added for it."]}}